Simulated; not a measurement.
{"formula": "Ba4BiS2", "space_group": "Cmcm", "property": "electric field gradients and quadrupole couplings", "method": {"name": "r²SCAN+rVV10", "program": "dft", "known_error": "In our tests on 74 crystals, none a known magnet or with a U, 83 quadrupole couplings lay typically 10% from the measured ones, but small ones can be far off, and in four salts with nearly degenerate d orbitals Fe's Mössbauer splittings were mostly 1.6 to 3 times too large."}, "notes": ["The gradients are for atoms at rest. Vzz is the tensor's principal value of largest size. A coupling is the size of eQVzz/h, for the isotope's tabulated quadrupole moment Q (Stone, IAEA, INDC(NDS)-0833, 2021, and for Bi arXiv:2503.19488). A site's number counts its element's sites in the structure's order. The gradients are calculated with harder PAW data than usual, which can change the gradients at elements other than Bi by about a tenth.", "Spin–orbit coupling is left out, which can move the gradients at and beside Bi. In our tests it moved some heavy elements' by next to nothing, and Bi's in Bi₂Se₃ by over half.", "The gradients are those of the magnetic state, whose order, uneven filling of the orbitals or slight distortion can give a site a gradient or an asymmetry that the structure's symmetry forbids. Where it makes a site's atoms differ, the largest is given. An NQR line leaves out the hyperfine field of that order, which would split it.", "The remaining notes are on the crystal's structure and ground state.", "r²SCAN+rVV10 can give a metal moments that are too large, or that the real one lacks, and can choose the wrong order."], "caution": "Some of these results are doubtful; see the notes after them.", "values": {"sites": {"Ba1": {"Vzz_1e21_V_per_m2": 12.4, "asymmetry": 0.48, "isotope": "137Ba", "quadrupole_coupling_size_MHz": 70.9, "highest_NQR_line_MHz": 36.8}, "Ba2": {"Vzz_1e21_V_per_m2": 3.53, "asymmetry": 0.42, "isotope": "137Ba", "quadrupole_coupling_size_MHz": 20.1, "highest_NQR_line_MHz": 10.4}, "Ba3": {"Vzz_1e21_V_per_m2": 3.47, "asymmetry": 0.17, "isotope": "137Ba", "quadrupole_coupling_size_MHz": 19.8, "highest_NQR_line_MHz": 9.94}, "Bi": {"Vzz_1e21_V_per_m2": -31.1, "asymmetry": 0.46, "Vzz_axis": "along a", "isotope": "209Bi", "quadrupole_coupling_size_MHz": 317, "highest_NQR_line_MHz": 52.0}, "S": {"Vzz_1e21_V_per_m2": 0.92, "asymmetry": 0.63, "isotope": "33S", "quadrupole_coupling_size_MHz": 1.55, "highest_NQR_line_MHz": 0.823}}}, "structure": {"cell": {"a": 4.741, "b": 14.951, "c": 15.361}, "sites": [["Ba", "4a", 0, 0, 0], ["Ba", "4c", 0, 0.4409, 0.25], ["Ba", "8f", 0, 0.2672, 0.6195], ["Bi", "4c", 0, 0.1144, 0.25], ["S", "8f", 0, 0.3673, 0.056]], "relaxed_in": "r²SCAN+rVV10", "starting_structure": "a calculated one from the Alexandria database"}, "ground_state": {"method": "r²SCAN+rVV10", "program": "dft", "energy_above_hull_meV_per_atom": 53, "magnetic_order": "ferromagnetic", "kind_of_order_is_decided_in_this_method": false}, "notes_on_the_results": {"notes": ["By Löwdin's projections, Bi's p orbital along the axis of Vzz holds 1.35 electrons, and the two across it 1.30 each on average. These counts move charge from anions to cations, so they compare only between sites with like neighbours, and to about 0.03 electron. In our tests an imbalance of under 0.2 electron followed the gradient poorly.", "At Ba1, Ba2, Ba3 and S, a coarser mesh of k-points may change the gradient by up to a quarter, or by 0.04 × 10²¹ V/m² where it is small.", "The remaining notes are on the crystal's structure and ground state.", "The magnetic order is undecided, since a rougher run with opposed spins, which are slight within the atomic spheres, ended near or below parallel spins and wasn't followed up.", "The ground state's bands, in r²SCAN+rVV10, touch or overlap only slightly, and that functional can close a real gap.", "Spin–orbit coupling takes the ground state's density of states at the Fermi level from 0.09 to 0.06 per eV per atom."]}, "run_times": {"this_property": ["r²SCAN+rVV10 single point with electric field gradients, 2 runs (14 atoms, spin-polarised, 800 eV cutoff): 2.1 min (192 k-points) and 4.7 min (450 k-points) on 16 vCPUs (AMD EPYC).", "r²SCAN+rVV10 single point (14 atoms, 192 k-points, spin-polarised): 68 s on 16 vCPUs (AMD EPYC).", "Together these used 2.1 vCPU-hours."]}}